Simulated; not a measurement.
{"material": "amorphous Be₂Y₂O₅ on monolayer WSe₂", "family": "amorphous insulators on monolayer channels", "design": {"channel": "WSe2", "host": "Be", "guest": "Y", "share": 0.5, "nitrogen": 0}, "what": "one periodic stack of amorphous Be₂Y₂O₅ and monolayer WSe₂, with two interfaces", "formula": "Be30W12Y30H8O79Se24", "method": "A stack is periodic, with one perfect trigonal prismatic sheet of 12 formula units between the two faces of a film of the insulator. The film was melted and quenched alone by the learned potential PET-MAD, with every mass set to 25 u, and four hydrogens on each face, which extra anions balance (two H₂O in an oxide). Restraints kept it within 21 Å, the anions apart, and each hydrogen on an anion near its face. That potential, with D3's dispersion, laid the sheet on the film and set the stack's height. Then r²SCAN+rVV10 relaxed its atoms for up to about eight steps at Γ, and r²SCAN at one other k-point lined up the sheet and the film's middle by the potentials at their atoms. The insulator's edges are medians over 6 cells of the glass alone, which PET-MAD quenched and r²SCAN relaxed. They are from PBE0 with 1/ε∞ of exact exchange, in one snapshot of PET-MAD's zero-point and 300 K vibrations. The sheet is cut from the 2H crystal, as r²SCAN+rVV10 relaxes that. Its edges are the free sheet's in HSE06, each moved as spin–orbit coupling moves r²SCAN's. The code is our DFT code, but for the crystal, the spin–orbit shifts and the glass's ε∞, which are VASP's.", "check_against_measurements": {"summary": "This method failed its check, against 20 barriers for holes by photoemission on MoS₂ and WS₂ of one or more layers. A change of insulator was 1.31 eV off (root mean square), where 0.5 was allowed and predicting no change gives 1.28. The values were 1.0 eV off, and the worst, one each of TiO₂ and ZnO, 2.5 eV. Three changes of channel on silica were 0.95 eV off, against 0.57. Six conduction edges by internal photoemission were from 0.4 eV too low to 1.4 eV too high. These figures are from before hydrogen was tethered to the anions in the melt. The channel's gap, which the barrier for electrons subtracts, is unchecked, as are the density, the permittivity and the bonds.", "properties": {}}, "caveats": ["The barriers rest on the dipoles of the film's faces, which the potential and the assumed amount of hydrogen set, and the standard errors leave that out. The potential feels no long-range field, and nothing keeps a film unpolarised. So a stack's barriers are for the film's middle, between faces whose own can differ by 2 eV. An insulator that is grown on a sheet may meet it quite differently, and its screening of the sheet's gap isn't included.", "A stack has a gap if r²SCAN gives it over 0.3 eV at its one k-point. The others are averaged in, and the mean is unsound if they are the majority.", "By our own rule, a cell is partly crystallised if its cations' strongest Bragg peak is over half a perfect crystal's. Glassy ones have 0.15 to 0.4 of it, and some lie between.", "The hybrid's gaps of these glasses can miss those of real films by about 2 eV either way. Silica's is 9.9 eV against a measured 8.9 (Afanas'ev and Stesmans, 2000).", "The quick quench leaves defects in some films, such as molecules of water, or silicon with under four anions."], "this_stack": {"electron_barrier_ev": 3.177, "hole_barrier_ev": 1.639, "r2scan_gap_at_one_k_point_ev": 1.957}, "mean_of_all_stacks": {"electron_barrier_ev": 2.853, "hole_barrier_ev": 1.963, "percent_with_a_gap": 100.0}, "partly_crystallised": false, "strongest_bragg_peak_of_the_cations": 0.136, "closest_pair_across_without_hydrogen": {"atoms": "Se–O", "angstrom": 2.96}, "hydrogens_on_no_anion": 0, "oxygens_with_two_or_more_hydrogens": 0, "quench_ps": 14.4, "structure_from_learned_potential": {"lattice_angstrom": [[11.424, 0.0, 0.0], [-5.712, 9.894, 0.0], [0.0, 0.0, 23.6]], "sites_fractional": [["W", 0.1557, 0.6575, 0.0665], ["Se", 0.823, 0.3245, 0.9966], ["Se", 0.8237, 0.3253, 0.1377], ["W", 0.3216, 0.9901, 0.0664], ["Se", 0.9901, 0.6571, 0.9953], ["Se", 0.9906, 0.6583, 0.1375], ["W", 0.1564, 0.1571, 0.0659], ["Se", 0.8241, 0.8255, 0.997], ["Se", 0.8239, 0.8234, 0.136], ["W", 0.324, 0.4937, 0.0656], ["Se", 0.9897, 0.1583, 0.9962], ["Se", 0.9921, 0.1592, 0.1373], ["W", 0.491, 0.8249, 0.0664], ["Se", 0.1551, 0.491, 0.9961], ["Se", 0.158, 0.4926, 0.1371], ["W", 0.4914, 0.3256, 0.0662], ["Se", 0.1563, 0.9909, 0.9952], ["Se", 0.1556, 0.9894, 0.1359], ["W", 0.6566, 0.6567, 0.0664], ["Se", 0.3237, 0.3248, 0.9958], ["Se", 0.3247, 0.3278, 0.1345], ["W", 0.824, 0.9926, 0.0672], ["Se", 0.4924, 0.6587, 0.9959], ["Se", 0.4903, 0.6586, 0.1369], ["W", 0.657, 0.1585, 0.0675], ["Se", 0.3231, 0.824, 0.9962], ["Se", 0.3236, 0.8243, 0.1368], ["W", 0.8242, 0.4919, 0.0667], ["Se", 0.4892, 0.1575, 0.9974], ["Se", 0.4883, 0.1575, 0.1372], ["W", 0.991, 0.8234, 0.0658], ["Se", 0.6578, 0.4908, 0.9958], ["Se", 0.6563, 0.4905, 0.1367], ["W", 0.9901, 0.3255, 0.0669], ["Se", 0.6582, 0.9931, 0.9968], ["Se", 0.6565, 0.9912, 0.1376], ["Y", 0.8505, 0.5502, 0.6745], ["O", 0.2784, 0.6788, 0.66], ["O", 0.2795, 0.3531, 0.3268], ["O", 0.124, 0.376, 0.7898], ["O", 0.2849, 0.0975, 0.737], ["O", 0.2478, 0.6411, 0.4326], ["O", 0.2362, 0.146, 0.2408], ["Be", 0.7591, 0.9216, 0.3103], ["O", 0.6165, 0.7175, 0.7608], ["Y", 0.7065, 0.3733, 0.8109], ["Be", 0.7487, 0.5056, 0.4368], ["O", 0.3812, 0.2678, 0.5369], ["Be", 0.3602, 0.1472, 0.2744], ["O", 0.0796, 0.0422, 0.5119], ["Y", 0.2819, 0.5619, 0.351], ["Y", 0.6258, 0.1649, 0.4581], ["O", 0.3156, 0.5232, 0.8723], ["O", 0.8277, 0.7448, 0.523], ["Y", 0.0947, 0.0249, 0.419], ["O", 0.2511, 0.9663, 0.397], ["O", 0.9953, 0.4825, 0.6433], ["O", 0.7183, 0.6587, 0.6432], ["Be", 0.4294, 0.1517, 0.5405], ["O", 0.4238, 0.4959, 0.411], ["Y", 0.1136, 0.9053, 0.7674], ["O", 0.8756, 0.8453, 0.4195], ["O", 0.6365, 0.5232, 0.4774], ["Y", 0.5907, 0.4293, 0.5682], ["O", 0.9734, 0.7546, 0.6155], ["O", 0.0322, 0.4646, 0.5199], ["O", 0.7734, 0.3788, 0.4373], ["Be", 0.5825, 0.8921, 0.4708], ["O", 0.9568, 0.7254, 0.8293], ["O", 0.6316, 0.8546, 0.6313], ["Be", 0.6696, 0.6775, 0.5063], ["Be", 0.9998, 0.6334, 0.7998], ["O", 0.6705, 0.189, 0.2848], ["O", 0.8678, 0.3295, 0.7771], ["O", 0.6776, 0.5241, 0.3785], ["O", 0.4668, 0.6186, 0.6556], ["Y", 0.8184, 0.9213, 0.7709], ["O", 0.0458, 0.5416, 0.8313], ["O", 0.5773, 0.1903, 0.763], ["O", 0.4911, 0.8143, 0.8712], ["O", 0.9354, 0.8703, 0.7056], ["Y", 0.4563, 0.1612, 0.6804], ["Be", 0.8814, 0.749, 0.4641], ["O", 0.776, 0.8024, 0.8591], ["Y", 0.8959, 0.0547, 0.5371], ["O", 0.8592, 0.9621, 0.2593], ["Be", 0.8659, 0.7986, 0.6463], ["Be", 0.7777, 0.9838, 0.64], ["Be", 0.5996, 0.6983, 0.6169], ["O", 0.4504, 0.8184, 0.5187], ["O", 0.8855, 0.9391, 0.6126], ["O", 0.3218, 0.6356, 0.7785], ["Be", 0.9737, 0.0156, 0.6696], ["O", 0.0214, 0.1443, 0.3804], ["Y", 0.541, 0.5175, 0.711], ["Y", 0.2357, 0.3019, 0.6018], ["Be", 0.3153, 0.5608, 0.6397], ["Y", 0.5095, 0.0177, 0.8188], ["Be", 0.5681, 0.5163, 0.4189], ["Y", 0.065, 0.1288, 0.2909], ["O", 0.4687, 0.3012, 0.2835], ["O", 0.515, 0.5582, 0.2867], ["O", 0.288, 0.8771, 0.8162], ["Y", 0.1902, 0.229, 0.7439], ["O", 0.8136, 0.5174, 0.5727], ["Y", 0.8895, 0.7122, 0.3425], ["Be", 0.3786, 0.1184, 0.4167], ["Y", 0.3934, 0.6002, 0.495], ["O", 0.7021, 0.0305, 0.5], ["O", 0.3347, 0.0083, 0.2923], ["Be", 0.3271, 0.3471, 0.3884], ["Y", 0.1404, 0.6344, 0.5841], ["O", 0.8671, 0.0578, 0.698], ["O", 0.225, 0.4131, 0.6761], ["Y", 0.1385, 0.9507, 0.5782], ["Be", 0.3011, 0.2794, 0.4864], ["O", 0.0572, 0.3989, 0.3836], ["Be", 0.8678, 0.6707, 0.5679], ["O", 0.4558, 0.3484, 0.6471], ["O", 0.9381, 0.2543, 0.3038], ["O", 0.1263, 0.12, 0.6531], ["O", 0.0334, 0.6601, 0.7365], ["O", 0.5193, 0.1776, 0.382], ["Be", 0.06, 0.6151, 0.3048], ["Y", 0.6677, 0.3564, 0.3246], ["Be", 0.1941, 0.9193, 0.3284], ["O", 0.7187, 0.3133, 0.6583], ["Be", 0.8158, 0.6817, 0.8501], ["Y", 0.2589, 0.6955, 0.8546], ["O", 0.4529, 0.7496, 0.3193], ["Y", 0.3099, 0.8536, 0.4599], ["O", 0.3628, 0.051, 0.5944], ["Be", 0.2822, 0.4806, 0.8017], ["O", 0.407, 0.0799, 0.4808], ["O", 0.6057, 0.2268, 0.5477], ["Y", 0.1301, 0.5279, 0.7185], ["O", 0.705, 0.4898, 0.7414], ["O", 0.2584, 0.5244, 0.5741], ["Y", 0.74, 0.1632, 0.7116], ["Be", 0.4174, 0.3996, 0.295], ["O", 0.0998, 0.7551, 0.323], ["O", 0.0427, 0.047, 0.7911], ["Be", 0.0022, 0.3936, 0.8092], ["O", 0.9166, 0.4982, 0.3295], ["Y", 0.5073, 0.9875, 0.3301], ["O", 0.561, 0.6235, 0.5547], ["O", 0.648, 0.9763, 0.7715], ["O", 0.6269, 0.766, 0.4579], ["O", 0.6847, 0.5459, 0.8557], ["O", 0.7016, 0.7823, 0.3403], ["Y", 0.4877, 0.7942, 0.7087], ["Be", 0.993, 0.2539, 0.3669], ["Be", 0.7809, 0.1586, 0.2991], ["Be", 0.1205, 0.3909, 0.5305], ["O", 0.1593, 0.7977, 0.5284], ["O", 0.0689, 0.9574, 0.3266], ["O", 0.5203, 0.9431, 0.4205], ["Be", 0.0002, 0.4157, 0.3184], ["O", 0.2347, 0.3668, 0.4979], ["O", 0.7695, 0.1096, 0.6105], ["Y", 0.5444, 0.6263, 0.8415], ["Y", 0.8419, 0.3272, 0.583], ["O", 0.3881, 0.4342, 0.7834], ["Y", 0.5514, 0.9856, 0.5852], ["Be", 0.7258, 0.8057, 0.4069], ["O", 0.1317, 0.537, 0.2891], ["O", 0.025, 0.2587, 0.5645], ["Be", 0.5528, 0.7005, 0.3152], ["O", 0.7208, 0.0211, 0.3281], ["O", 0.9062, 0.6445, 0.4349], ["O", 0.7528, 0.5813, 0.2707], ["O", 0.5183, 0.9997, 0.6764], ["O", 0.3071, 0.2241, 0.4245], ["Y", 0.0005, 0.5162, 0.4358], ["O", 0.62, 0.1963, 0.8752], ["H", 0.6055, 0.5677, 0.2772], ["H", 0.2756, 0.2234, 0.2159], ["H", 0.7795, 0.5801, 0.2322], ["H", 0.8591, 0.8924, 0.2364], ["H", 0.5283, 0.8429, 0.9086], ["H", 0.6232, 0.2008, 0.9158], ["H", 0.8164, 0.8534, 0.8931], ["H", 0.278, 0.4472, 0.8977]]}, "structure_after_r2scan": {"lattice_angstrom": [[11.424, 0.0, 0.0], [-5.712, 9.894, 0.0], [0.0, 0.0, 23.6]], "sites_fractional": [["W", 0.1467, 0.6471, 0.069], ["Se", 0.8143, 0.3151, 0.9992], ["Se", 0.8146, 0.3153, 0.1406], ["W", 0.3129, 0.9812, 0.0693], ["Se", 0.9802, 0.6471, 0.9978], ["Se", 0.9815, 0.6485, 0.14], ["W", 0.1471, 0.1468, 0.0683], ["Se", 0.8147, 0.8155, 0.9988], ["Se", 0.8138, 0.8135, 0.1385], ["W", 0.3143, 0.4848, 0.0672], ["Se", 0.9807, 0.1483, 0.9983], ["Se", 0.9827, 0.1489, 0.1401], ["W", 0.482, 0.8153, 0.0687], ["Se", 0.1452, 0.4814, 0.9974], ["Se", 0.149, 0.4823, 0.14], ["W", 0.4823, 0.3152, 0.0686], ["Se", 0.1476, 0.981, 0.9973], ["Se", 0.1459, 0.9798, 0.1396], ["W", 0.6469, 0.6464, 0.0685], ["Se", 0.3145, 0.315, 0.9975], ["Se", 0.3152, 0.3194, 0.1365], ["W", 0.8146, 0.9825, 0.0695], ["Se", 0.4834, 0.6498, 0.9972], ["Se", 0.4808, 0.6483, 0.1393], ["W", 0.6466, 0.1482, 0.07], ["Se", 0.3134, 0.8143, 0.9982], ["Se", 0.3145, 0.8144, 0.1397], ["W", 0.814, 0.4818, 0.0693], ["Se", 0.4793, 0.147, 0.999], ["Se", 0.4793, 0.1481, 0.1407], ["W", 0.9819, 0.8144, 0.0683], ["Se", 0.6483, 0.4806, 0.9977], ["Se", 0.6464, 0.4806, 0.14], ["W", 0.9819, 0.3155, 0.0694], ["Se", 0.6491, 0.9837, 0.9988], ["Se", 0.6473, 0.9813, 0.1406], ["Y", 0.8502, 0.5502, 0.6755], ["O", 0.2785, 0.6801, 0.6589], ["O", 0.2903, 0.3637, 0.3254], ["O", 0.1214, 0.3768, 0.7894], ["O", 0.2842, 0.0983, 0.7365], ["O", 0.2491, 0.6417, 0.4317], ["O", 0.2434, 0.1514, 0.2421], ["Be", 0.7597, 0.9193, 0.3102], ["O", 0.6152, 0.7182, 0.7597], ["Y", 0.7026, 0.3745, 0.8112], ["Be", 0.7532, 0.5092, 0.4345], ["O", 0.3854, 0.2715, 0.5359], ["Be", 0.3665, 0.1512, 0.2759], ["O", 0.0827, 0.0456, 0.5117], ["Y", 0.2802, 0.5623, 0.3485], ["Y", 0.63, 0.1661, 0.4579], ["O", 0.312, 0.522, 0.8724], ["O", 0.8312, 0.7465, 0.5233], ["Y", 0.0991, 0.0326, 0.4183], ["O", 0.2532, 0.9702, 0.3974], ["O", 0.9955, 0.4831, 0.6433], ["O", 0.7196, 0.6595, 0.6429], ["Be", 0.4335, 0.1553, 0.5401], ["O", 0.4306, 0.5021, 0.4104], ["Y", 0.1146, 0.9063, 0.7674], ["O", 0.8823, 0.85, 0.4203], ["O", 0.6424, 0.5269, 0.4756], ["Y", 0.5935, 0.4332, 0.5677], ["O", 0.9765, 0.7558, 0.6155], ["O", 0.0325, 0.4653, 0.519], ["O", 0.7738, 0.3789, 0.431], ["Be", 0.5865, 0.8948, 0.4713], ["O", 0.9507, 0.723, 0.829], ["O", 0.6328, 0.8563, 0.6311], ["Be", 0.6732, 0.6806, 0.5061], ["Be", 0.9981, 0.6339, 0.8004], ["O", 0.6702, 0.1877, 0.2826], ["O", 0.8671, 0.335, 0.7766], ["O", 0.6823, 0.5282, 0.3757], ["O", 0.467, 0.6201, 0.6544], ["Y", 0.8181, 0.9198, 0.7701], ["O", 0.0456, 0.5438, 0.8327], ["O", 0.5759, 0.191, 0.7634], ["O", 0.4892, 0.813, 0.8717], ["O", 0.9364, 0.8705, 0.7052], ["Y", 0.459, 0.1651, 0.6803], ["Be", 0.8872, 0.7519, 0.4647], ["O", 0.7717, 0.802, 0.8588], ["Y", 0.8988, 0.0575, 0.5377], ["O", 0.8553, 0.9432, 0.2588], ["Be", 0.8675, 0.7993, 0.6457], ["Be", 0.7786, 0.9854, 0.6401], ["Be", 0.6009, 0.6993, 0.6164], ["O", 0.4539, 0.8226, 0.518], ["O", 0.8862, 0.94, 0.6127], ["O", 0.3234, 0.636, 0.778], ["Be", 0.9747, 0.0159, 0.6693], ["O", 0.0257, 0.149, 0.3758], ["Y", 0.5383, 0.5177, 0.7105], ["Y", 0.2383, 0.3032, 0.6013], ["Be", 0.3153, 0.562, 0.6384], ["Y", 0.5095, 0.0186, 0.8184], ["Be", 0.5745, 0.5223, 0.4174], ["Y", 0.0581, 0.1166, 0.287], ["O", 0.4767, 0.3062, 0.2848], ["O", 0.5252, 0.5666, 0.2842], ["O", 0.2876, 0.8783, 0.8165], ["Y", 0.1888, 0.2284, 0.7434], ["O", 0.8164, 0.5187, 0.5727], ["Y", 0.8965, 0.7208, 0.3421], ["Be", 0.3812, 0.1204, 0.4169], ["Y", 0.3959, 0.6035, 0.494], ["O", 0.7069, 0.0343, 0.5], ["O", 0.3384, 0.0102, 0.2926], ["Be", 0.3341, 0.3534, 0.3872], ["Y", 0.1393, 0.6356, 0.5836], ["O", 0.8689, 0.0594, 0.6982], ["O", 0.2264, 0.415, 0.6751], ["Y", 0.1419, 0.9527, 0.5778], ["Be", 0.3066, 0.2846, 0.4852], ["O", 0.0527, 0.4016, 0.3784], ["Be", 0.8707, 0.6719, 0.568], ["O", 0.4557, 0.35, 0.6463], ["O", 0.9411, 0.2566, 0.2972], ["O", 0.1267, 0.1211, 0.6526], ["O", 0.0332, 0.6601, 0.7372], ["O", 0.521, 0.1753, 0.382], ["Be", 0.0607, 0.6185, 0.302], ["Y", 0.6697, 0.3489, 0.3298], ["Be", 0.1988, 0.9211, 0.3294], ["O", 0.7173, 0.3135, 0.6586], ["Be", 0.8101, 0.6808, 0.8501], ["Y", 0.2591, 0.6961, 0.8532], ["O", 0.4551, 0.7509, 0.3195], ["Y", 0.3134, 0.8562, 0.4591], ["O", 0.3662, 0.0551, 0.5942], ["Be", 0.2793, 0.4798, 0.8015], ["O", 0.4109, 0.0821, 0.4807], ["O", 0.6097, 0.2295, 0.547], ["Y", 0.1306, 0.5284, 0.7176], ["O", 0.7016, 0.4893, 0.7412], ["O", 0.2585, 0.5257, 0.5728], ["Y", 0.7403, 0.1643, 0.7122], ["Be", 0.43, 0.4093, 0.2949], ["O", 0.1064, 0.756, 0.3257], ["O", 0.0424, 0.0462, 0.7912], ["Be", 0.0009, 0.3969, 0.8092], ["O", 0.9117, 0.5001, 0.3205], ["Y", 0.511, 0.9865, 0.3292], ["O", 0.5629, 0.6241, 0.5541], ["O", 0.6479, 0.9771, 0.7715], ["O", 0.6329, 0.7711, 0.4592], ["O", 0.6781, 0.5453, 0.8562], ["O", 0.7025, 0.785, 0.3434], ["Y", 0.4879, 0.7957, 0.7077], ["Be", 0.9968, 0.2579, 0.3602], ["Be", 0.7834, 0.16, 0.2951], ["Be", 0.1244, 0.3943, 0.5304], ["O", 0.1635, 0.8007, 0.5279], ["O", 0.0714, 0.9564, 0.3263], ["O", 0.5255, 0.9451, 0.42], ["Be", 0.998, 0.4185, 0.3122], ["O", 0.2375, 0.3699, 0.4962], ["O", 0.7715, 0.1113, 0.6111], ["Y", 0.5393, 0.6271, 0.84], ["Y", 0.8424, 0.3278, 0.5833], ["O", 0.3857, 0.4343, 0.783], ["Y", 0.5532, 0.9888, 0.5852], ["Be", 0.732, 0.8125, 0.4086], ["O", 0.1323, 0.5409, 0.2852], ["O", 0.0283, 0.2612, 0.5641], ["Be", 0.5565, 0.7026, 0.3167], ["O", 0.7272, 0.0245, 0.3253], ["O", 0.9088, 0.6449, 0.4351], ["O", 0.7856, 0.6537, 0.2612], ["O", 0.5185, 0.001, 0.6767], ["O", 0.3129, 0.2292, 0.4234], ["Y", 0.0061, 0.5194, 0.4353], ["O", 0.6226, 0.1943, 0.8759], ["H", 0.6178, 0.5872, 0.2717], ["H", 0.2861, 0.2413, 0.2264], ["H", 0.8159, 0.617, 0.2318], ["H", 0.8466, 0.8568, 0.2479], ["H", 0.5352, 0.8479, 0.9073], ["H", 0.6418, 0.1995, 0.9155], ["H", 0.8178, 0.8586, 0.8908], ["H", 0.2695, 0.4424, 0.8958]]}, "definitions": "The barrier for holes is the channel's valence edge less the insulator's, and that for electrons is the insulator's conduction edge less the channel's. By our own rule, the glass's valence edge passes over one filled level for every 20 anions, which in oxides usually puts it 0.2 to 0.7 eV under the highest, and with nitrogen can put it further. Its conduction edge passes over up to as many empty levels that are spread over fewer than ten atoms.", "run_times": ["r²SCAN and HSE06 on the channel in our DFT code, 2 runs (3 to 12 atoms): 24 to 45 s each on 16 vCPUs (AMD EPYC, Intel Xeon).", "melt, quench and vibrations of the glass with PET-MAD, 6 runs (117 atoms): 1,626 to 2,444 s each on 4 vCPUs (AMD EPYC).", "r²SCAN relaxation of the glass in our DFT code, 6 runs (117 atoms): 111 to 686 s each on 16 vCPUs (AMD EPYC, Intel Xeon).", "levels of the glass in our DFT code, once with HSE06 and twice with dielectric-dependent PBE0, 6 runs (117 atoms): 167 to 436 s each on 16 vCPUs (AMD EPYC, Intel Xeon).", "melt and quench of the film with PET-MAD, 16 runs (147 atoms): 973 to 2,232 s each on 4 vCPUs (AMD EPYC, Intel Xeon).", "relaxation of the sheet on the film with PET-MAD and D3, 16 runs (183 atoms): 476 to 751 s each on 4 vCPUs (AMD EPYC).", "r²SCAN+rVV10 relaxation of the stack in our DFT code, 16 runs (183 atoms): 81 to 248 s each on 16 vCPUs (AMD EPYC, Intel Xeon)."]}